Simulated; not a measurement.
{"formula": "Mg6Ir2Pd", "space_group": "P-3m1", "property": "Mössbauer parameters", "of": {"nucleus": "193Ir"}, "method": {"name": "r²SCAN", "program": "dft", "known_error": "These runs use's own PAW data, which differ from the ground state's."}, "notes": ["Spin–orbit coupling is left out, which can move the gradients at and beside Ir. In our tests it moved some heavy elements' by next to nothing, and Bi's in Bi₂Se₃ by over half."], "values": {"sites": {"Ir": {"isomer_shift_mm_per_s": 0.43, "quadrupole_splitting_mm_per_s": -0.56, "Vzz_1e21_V_per_m2": -3.62, "asymmetry": 0, "Vzz_axis": "along c (towards a neighbouring Mg)"}}}, "structure": {"cell": {"a": 4.518, "c": 8.427}, "sites": [["Mg", "2c", 0, 0, 0.3], ["Mg", "2d", "1/3", "2/3", 0.0928], ["Mg", "2d", "1/3", "2/3", 0.4328], ["Ir", "2d", "1/3", "2/3", 0.7561], ["Pd", "1a", 0, 0, 0]], "relaxed_in": "r²SCAN", "starting_structure": "a calculated one from the Alexandria database"}, "ground_state": {"method": "r²SCAN", "program": "dft", "energy_above_hull_meV_per_atom": 24, "magnetic_order": "none"}, "notes_on_the_results": {"notes": ["The parameters are for atoms at rest. Velocities are for the γ ray of 73 keV. The splitting has the sign of eQVzz, for the ground level's tabulated quadrupole moment Q of +751 mb (Stone, IAEA, INDC(NDS)-0833, 2021).", "By Löwdin's projections in the DFT code, Ir's d orbitals hold 8.77 electrons, and dxy + dx²−y² − (dxz + dyz)/2 − dz² is +0.04, with z along the axis of Vzz. These counts move charge from anions to cations, so they compare only between sites with like neighbours, and to about 0.03 electron. A positive imbalance makes Vzz more positive, but uneven p orbitals, which aren't counted, often outweigh it.", "The isomer shift is against Ir metal, from the density at the nucleus by a straight line that is fitted to the measured shifts of 7 sites. So few sites make the known error itself unsure, and five of them are complex ions, which we calculated in salts of our own choice."]}, "run_times": {"this_property": ["r²SCAN single point with electric field gradients (9 atoms, 3,087 k-points): 56 s on 4 vCPUs (Intel Xeon).", "r²SCAN single point with electric field gradients on a coarser k-mesh as a check (9 atoms, 1,536 k-points): 62 s on 4 vCPUs (Intel Xeon).", "r²SCAN single point (9 atoms, 726 k-points): 29 s on 4 vCPUs (Intel Xeon).", "Together these used 9.8 vCPU-minutes."]}}